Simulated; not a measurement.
{"formula": "Yb2Mn2O7", "space_group": "Fd-3m", "property": "refractive index and optical absorption", "method": {"name": "r²SCAN+U by independent particles, moved to HSE06's gap, without excitons, local fields, phonons or spin–orbit coupling", "program": "dft", "known_error": "We have no test on compounds of ytterbium, and in our tests on 54 other crystals with direct gaps over 1.2 eV, it missed the refractive index measured below the gap by 3% on average."}, "notes": ["Spin–orbit coupling, which is left out, splits a partly filled f shell, and may change the gap and this spectrum markedly.", "The onsets share the error of HSE06's gap. In our tests on 44 magnetic insulators of 3d metals, HSE06 missed the measured gap, mostly an edge of absorption, by 0.7 eV on average, and was usually too wide.", "The remaining notes are on the crystal's structure and ground state.", "r²SCAN binds trivalent Yb too weakly, by about 0.6 eV for each Yb atom beyond its usual error, and divalent YbCl₂ by 0.4, in our tests against measurement. It also puts Yb's filled 4f levels too high, which narrows the gap of a compound of divalent Yb or closes it.", "Beside the open 4f shell of trivalent Ce, Eu or Yb, the gap in r²SCAN+U usually opens at the 4f levels, and was 4 to 8 times too narrow in our tests on five oxides.", "With spin–orbit coupling a gap in r²SCAN+U is usually too narrow, so it needn't be nearer the real one than the gap without.", "r²SCAN+U can choose the wrong magnetic order, or give one to a crystal that really has none."], "caution": "Some of these results are doubtful; see the notes after them.", "values": {"refractive_index_at_long_wavelengths": 2.34, "electronic_permittivity": 5.5, "refractive_index_at_589_nm": 2.45, "abbe_number": null, "onset_of_direct_absorption_at_1_per_μm_eV": 2.87, "onset_above_band_gap_eV": 0.15, "onset_of_direct_absorption_at_10_per_μm_eV": 4.19, "direct_absorption_at_589_nm_per_μm": 0, "efficiency_of_an_ideal_solar_cell_0.5_μm_thick_by_direct_absorption_percent": 4.8}, "structure": {"origin_choice": 2, "cell": {"a": 9.825}, "sites": [["Yb", "16c", 0, 0, 0], ["Mn", "16d", 0.5, 0.5, 0.5], ["O", "8a", 0.125, 0.125, 0.125], ["O", "48f", 0.42, 0.125, 0.125]], "relaxed_in": "r²SCAN+U (U = 1.7 eV on Mn)", "starting_structure": "a guess, made by putting other elements into another crystal's structure, and relaxing or resizing it with learned potentials"}, "ground_state": {"method": "r²SCAN+U", "program": "dft", "energy_above_hull_meV_per_atom": 0, "magnetic_order": "ferromagnetic"}, "notes_on_the_results": {"notes": ["The shift to HSE06's gap, of 1.93 eV, is probably set by d or f levels. It would then be false for the other transitions, and this spectrum far from the real one.", "Every transition is moved up by 1.93 eV, which makes the least direct gap 2.72 eV, as in HSE06. That is also its band gap.", "The transition across r²SCAN+U's least direct gap, at Γ, is forbidden or nearly so: its Kane energy 2|p|²/m is under 0.01 eV. The first transition at that point whose mean Kane energy is 1 eV or more lies 1.52 eV higher.", "Up to 10 eV, the mean ε₂, smoothed by 0.1 eV, has peaks of 0.66 at 3.0 eV, 0.65 at 3.3 eV, 7.1 at 5.8 eV and 7.0 at 6.4 eV.", "The index rises by 0.1019 from 656 to 486 nm, for an Abbe number of 14.3, which doesn't count, since the crystal absorbs at or near those wavelengths.", "Sunlight (AM1.5G) offers 3.8 mA/cm² above the band gap of 2.72 eV, of which a film 500 nm thick on a mirror, with no reflection at its front, absorbs 2.2. With only the radiative loss of a perfect absorber with that gap, a film's efficiency would be 4.8%. That is as uncertain as the absorption near the edge.", "The shift exceeds the gap that it corrects, so the strength of the absorption near the edge is uncertain. Where that absorption is strong, the index is uncertain too, even at long wavelengths. In a magnet one shift for all transitions is crude, and those within an ion's own shell, which colour many such crystals, are missing. r²SCAN+U misplaces the f levels of Yb, so the transitions from or to them are unreliable."]}, "run_times": {"this_property": ["HSE06 single point with band energies (22 atoms, 3×3×3 k-mesh, bands at 3 k-points, spin-polarised): 3.5 min on 16 vCPUs (Intel Xeon).", "r²SCAN+U single point with independent-particle optics, 2 runs (22 atoms, 6×6×6 k-mesh, spin-polarised): 2.6 min (1 k-point for the optics, 68 empty bands) and 21 min (97 empty bands, k·p interpolation between the k-points) on 4 vCPUs (Intel Xeon).", "Together these used 2.5 vCPU-hours."]}}